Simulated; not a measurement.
{"formula": "Zr2Ga", "space_group": "P6_3/mmc", "property": "optical response and colour of a metal", "method": {"name": "r²SCAN", "program": "dft", "known_error": "In our tests on 21 metals, its reflectance near 633 nm missed the measured one by 4 percentage points in the median, but by 19 to 28 in copper, TiN and AuAl₂, and in an earlier test by 38 in VN."}, "notes": ["The spectrum is that of independent particles, without local fields or spin–orbit coupling. The free electrons' damping isn't calculated, but taken as 0.1 eV. The transitions between bands are smeared by 0.1 eV, and their lifetimes, which would smooth peaks and dips, are left out.", "A reflectance is a flat surface's at normal incidence, and the colour is that of its mirror reflection in daylight. They and ε are means over polarisations. The film is free-standing and has that mean ε, and the sunlight is AM1.5G. The sphere is far smaller than the wavelength, and a value for a range is a mean over photon energy. The dip is the lowest clear local minimum from 390 to 750 nm, and its place is only rough.", "The lowest plasmon is taken as the first energy at which ε₁ rises through zero with an ε₂ under 2, or under 5 if that zero is sharp. The strongest peak of energy loss can lie far higher. Over 8 eV ε₁ often grazes zero, so the plasmon can be many eV wide, and another zero could have counted. Its energy hasn't been tested against measurement."], "structure": {"cell": {"a": 4.861, "c": 5.853}, "sites": [["Zr", "2a", 0, 0, 0], ["Zr", "2c", "1/3", "2/3", 0.25], ["Ga", "2d", "1/3", "2/3", 0.75]], "relaxed_in": "r²SCAN", "starting_structure": "a calculated one from the Alexandria database"}, "values": {"unscreened_plasma_energy_of_free_electrons_eV": 4.14, "least_unscreened_plasma_energy_over_polarisations_eV": 3.37, "polarisation_of_plasmon_and_onset": "along c", "lowest_plasmon_eV": 16.29, "interband_onset_eV": null, "reflectance_percent": {"450 nm": 53, "550 nm": 50, "633 nm": 49, "650 nm": 50}, "permittivity_at_633_nm": {"ε1": 6.2, "ε2": 20}, "dip_in_reflectance": {"wavelength_nm": 610, "reflectance_percent": 49}, "interband_ε2": {"0.5 eV": 26, "0.75 eV": 24, "1 eV": 24, "1.25 eV": 24, "1.5 eV": 19, "2 eV": 20, "3 eV": 18, "5 eV": 11}, "colour_CIELAB": {"L*": 76, "a*": 0, "b*": -3, "C*": 3}, "sunlight_absorbed_by_an_opaque_piece_percent": 46, "daylight_through_a_10_nm_film_percent": 22, "width_of_hyperbolic_range_eV": 0.0, "absorption_of_a_small_sphere_in_water_um2_per_um3": {"400 to 700 nm": 12, "700 to 1350 nm": 5.7}, "mean_interband_ε2_from_800_to_2500_nm": 23}, "ground_state": {"method": "r²SCAN", "program": "dft", "energy_above_hull_meV_per_atom": 40, "magnetic_order": "none"}, "notes_on_the_results": {"notes": ["The free electrons' plasma energy is 4.14 eV (3.4 across c and 5.4 along c). The plasmon is given for light polarised along c, where the crystal conducts best. That polarisation's ε₁ first rises through zero at 1.14 eV, but with an ε₂ of 18 that is too damped to count as a plasmon. The lowest zero that is sharp, or has little loss, is the plasmon at 16.29 eV.", "Up to 8 eV, the mean ε₂ of the transitions between bands has a local peak of 8.7 at 6.7 eV. For light polarised along c, the ε₂ of the transitions between bands is already over 1 at 0.3 eV, the lowest energy that is looked at, so no onset is given. A clear window, in which it stays under 1 just above the plasmon, is looked for only where the plasmon lies under 5 eV.", "At 633 nm, by axis, ε is 6.6 + 24i across c and 5.2 + 13i along c. Depending on the polarisation, it reflects 53% across c and 41% along c, a contrast of 12 points.", "The absorption of a small sphere of it in water has no strong, clear peak between 0.5 and 5 eV, but rises to 52 μm² per μm³ by 5 eV. The sphere's plasmon needs ε₁ near −3.5 and a small ε₂.", "From 0.67 eV to 1.13 eV, ε₁ is negative for one polarisation and positive for another, and that is the widest of several such stretches. But to count as hyperbolic it has to be larger in size than ε₂ in both, and no such range is 0.05 eV wide. Within that stretch it comes nearest at 1.00 eV, where ε is 8.1 + 30i across c and −7.6 + 17i along c.", "The remaining notes are on the crystal's structure and ground state.", "The crystal lies 40 meV per atom above another structure of this formula, a measured one (COD 1524521) in space group I4/mcm."]}, "run_times": {"this_property": ["r²SCAN single point with independent-particle optics (6 atoms, 648 k-points, 93 bands, k·p interpolation between the k-points): 58 s on 4 vCPUs (Intel Xeon)."]}}